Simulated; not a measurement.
{"formula": "Eu2SiO3Cl2", "space_group": "I4/m", "property": "Mössbauer parameters", "of": {"nucleus": "151Eu"}, "method": {"name": "r²SCAN", "program": "dft", "known_error": "In our tests its isomer shifts missed 26 measured ones by 1.3 mm/s on average, of a range of 14."}, "notes": ["The parameters are for atoms at rest. Velocities are for the γ ray of 21.54 keV. The coupling is eQVzz, for the ground level's tabulated quadrupole moment Q of +903 mb (Stone, IAEA, INDC(NDS)-0833, 2021).", "The isomer shift is against EuF₃, from the density at the nucleus by a straight line that is fitted to the measured shifts of 26 sites. It spreads the shifts of Eu(II) about half as widely again as they are measured. For Eu(III) it has held only in oxides and a fluoride. Beside Cl and Br, r²SCAN left that ion partly divalent, and its shift 4 mm/s too low. We haven't compared this nucleus's calculated couplings with measured ones.", "Spin–orbit coupling is left out, which can move the gradients at and beside Eu. In our tests it moved some heavy elements' by next to nothing, and Bi's in Bi₂Se₃ by over half.", "The gradients are those of the magnetic state, whose order, uneven filling of the orbitals or slight distortion can give a site a gradient or an asymmetry that the structure's symmetry forbids.", "The line was fitted to shifts from −13.6 to +0.8 mm/s, so one outside that range may be further off.", "The remaining notes are on the crystal's structure and ground state.", "r²SCAN can make the volume of a compound of divalent Eu 5% too small.", "r²SCAN puts europium's filled 4f states too high, so the real gap may be much wider than r²SCAN's.", "r²SCAN can choose the wrong magnetic order, or give one to a crystal that really has none."], "structure": {"cell": {"a": 11.147, "c": 9.49}, "sites": [["Eu", "16i", 0.082, 0.2503, 0.2274], ["Si", "8h", 0.3171, 0.4042, 0], ["O", "8h", 0.3357, 0.5512, 0], ["O", "16i", 0.1282, 0.7542, 0.353], ["Cl", "4d", 0, 0.5, 0.25], ["Cl", "4e", 0, 0, 0.204], ["Cl", "8h", 0.1012, 0.7491, 0]], "relaxed_in": "r²SCAN", "starting_structure": "a measured one from the Crystallography Open Database"}, "values": {"sites": {"Eu": {"isomer_shift_mm_per_s": -14.3, "quadrupole_coupling_mm_per_s": 22.37, "Vzz_1e21_V_per_m2": 17.8, "asymmetry": 0.65, "Vzz_axis": "at 90° to its shortest bond (to O)"}}}, "ground_state": {"method": "r²SCAN", "program": "dft", "energy_above_hull_meV_per_atom": 0, "magnetic_order": "ferromagnetic"}, "notes_on_the_results": {"notes": ["No hyperfine field is given, since in our tests at Eu and Gd its contact part was 3 to 8 times the whole measured field."]}, "run_times": {"this_property": ["r²SCAN single point with electric field gradients (32 atoms, 4×4×4 k-mesh, spin-polarised): 57 s on 16 vCPUs (AMD EPYC)."]}}